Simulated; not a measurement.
{"formula": "Bi2CuInSe5", "space_group": "Cmc2_1", "property": "effective masses", "method": {"name": "r²SCAN+rVV10 without spin–orbit coupling or phonons, as the bare bands' conductivity masses, averaged over each edge's carriers at 300 K", "program": "The DFT code and BoltzTraP2 26.3.1"}, "notes": ["A carrier's mass is the harmonic mean over directions.", "The distance to the next band is the least at one k-point, among the states within 0.1 eV of the edge.", "Spin–orbit coupling on its heavy atoms can change the masses markedly.", "Values are capped at 50 mₑ. A heavier mass is only rough, and the interpolation's noise can make it far too light.", "The remaining notes are on the crystal's structure and ground state.", "The ground state's band edges weren't searched for again with spin–orbit coupling, so its gap with that may be too wide. The ground state's two gaps alone don't show whether spin–orbit coupling has inverted the bands.", "r²SCAN+rVV10 puts Cu's and Ag's filled d levels too high, so such a compound's gap is typically 0.6 to 1.1 eV too narrow, and can close.", "With spin–orbit coupling a gap in r²SCAN+rVV10 is usually too narrow, unless the bands are inverted, so it needn't be nearer the real one than the gap without."], "caution": "Some of these results are doubtful; see the notes after them.", "structure": {"cell": {"a": 3.957, "b": 18.313, "c": 12.565}, "sites": [["Bi", "4a", 0, 0.0985, 0], ["Bi", "4a", 0, 0.106, 0.4041], ["Cu", "4a", 0, 0.4309, 0.1984], ["In", "4a", 0, 0.2224, 0.6492], ["Se", "4a", 0, 0.0398, 0.6006], ["Se", "4a", 0, 0.2843, 0.9881], ["Se", "4a", 0, 0.3111, 0.2813], ["Se", "4a", 0, 0.368, 0.6523], ["Se", "4a", 0, 0.4953, 0.3636]], "relaxed_in": "r²SCAN+rVV10", "starting_structure": "a calculated one from the Alexandria database"}, "values": {"electron_mass_mₑ": 0.2, "electron_masses_by_direction_mₑ": {"along a": 0.13, "along b": 0.24, "along c": 0.31}, "electron_density_of_states_mass_mₑ": 0.2, "effective_density_of_conduction_states_at_300_K_per_cm3": 2.3e+18, "conduction_bottom_at": "Γ", "distance_to_the_next_conduction_band_eV": 0.47, "hole_mass_mₑ": 0.68, "hole_masses_by_direction_mₑ": {"along a": 0.28, "along c": 1.3, "along b": "over 50"}, "hole_density_of_states_mass_mₑ": 1.7, "effective_density_of_valence_states_at_300_K_per_cm3": 5.8e+19, "valence_top_at": "Γ", "distance_to_the_next_valence_band_eV": 0.14}, "ground_state": {"method": "r²SCAN+rVV10", "program": "dft", "energy_above_hull_meV_per_atom": 69, "magnetic_order": "none"}, "notes_on_the_results": {"notes": ["Holes, whose edge lies at Γ: 0.28 mₑ along a, 1.30 along c and 230 along b, with a harmonic mean of 0.68. Their density-of-states mass, with all bands and valleys, is 1.74 mₑ. At the edge's own wavevector, the next band lies 0.32 eV lower. Among the states within 0.1 eV of the edge, that vertical distance falls to about 0.14 eV.", "Spin–orbit coupling may invert these bands, which would make these masses false.", "The gap of these bands, 0.35 eV, is well under HSE06's with spin–orbit coupling, 0.59, so a light band's mass is probably too light."], "on_the_method": {"known_error": "These bands' gap is far from HSE06's, which our tests don't cover, and a light band's mass can then be off by a factor of two or more."}}, "run_times": {"this_property": ["r²SCAN+rVV10 single point with band energies, 6 runs (18 atoms, 80 k-points): from 14 s (bands at 34 k-points) to 4.2 min (bands at 320 k-points) on 16 vCPUs, summing to 12 min.", "BoltzTraP2, band interpolation and Boltzmann transport (18 atoms, 5 bands, 506 irreducible k-points): 10 s on 4 vCPUs (Intel Xeon).", "Together these used 3.2 vCPU-hours."]}}